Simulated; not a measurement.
{"material": "amorphous SiO₂/largely crystalline HfO₂ with an oxide layer of 50% Ca and 50% Ga", "family": "dipole layers between amorphous silica and largely crystalline hafnia", "design": {"dopant": "Ca", "codopant": "Ga", "share": 50}, "added_cations_1e14_per_cm2": {"Ca": 3.63, "Ga": 3.63}, "method": "Learned potentials made this structure. NEP89 quenched the two films, and PET-MAD relaxed them, and then, with every mass set to 25 u, melted the middle of the stack at 5000 K, held it at 3200 K for 4.5 ps, cooled it to 1400 K in 9 ps and then to 100 K, and relaxed it. r²SCAN at 500 eV (PAW, Γ point, dipole correction) then relaxed it for up to 12 steps, towards 0.12 eV/Å. Atoms tagged 0 stayed where the potentials put them, and those tagged 2 moved as one body. The undoped stacks' and crystalline oxides' values were calculated beforehand in the DFT code, with the same PAW files. A threshold shift is the vacuum step of a blank, which is the same stack with a layer of HfO₂, less this stack's.", "check_against_measurements": "This method missed its check: for six elements, differences between mean shifts were 0.32 V off, where 0.25 was allowed and predicting no change gives 0.44. That supports a large change's direction, and not its size. The other quantities are unchecked. No measured shift was compared for Ca. No measured shift was compared for Ga.", "limits": "There is no silicon channel, gate metal or fixed charge, and the layer was put at the interface by hand. The potentials have no explicit long-range electrostatics. PET-MAD's energies favour large dipoles more than r²SCAN's do, so it probably exaggerates differences between layers. The slab's free faces can set its gap. The melt's height is fixed by an assumed volume for each oxide, which the added thickness mostly repeats.", "note": "This is one small glass. Its step scatters from glass to glass by 0.6 to 1.2 V, depending on the layer, so only the mean of many is a prediction. A state's shares are as the DFT code divides it among the atoms, and another division would give other shares.", "zero_of_the_shifts": "The blank only adds HfO₂ to HfO₂, which should shift nothing, yet its vacuum step lies 0.26 ± 0.05 V from that of the stack with no layer, for an unknown cause. So the zero of these shifts is unsure by about that much, and those from the blank were mostly more negative than the measured ones.", "threshold_shift_of_all_cells_V": {"mean": -0.454, "standard_error": 0.081, "cells": 127, "mean_from_the_stack_with_no_layer": -0.193}, "r2SCAN": {"vacuum_step_hafnia_less_silica_eV": -1.676, "slab_gap_eV": 3.765, "highest_filled_state_shares": {"O": 0.94, "Si": 0.0, "Hf": 0.02, "Ga": 0.02, "Ca": 0.02}, "lowest_empty_state_shares": {"O": 0.4, "Si": 0.0, "Hf": 0.6, "Ga": 0.0, "Ca": 0.0}, "threshold_shift_V": -0.323, "largest_force_left_eV_per_angstrom": 0.084, "dopants": {"Ca": {"effective_coordination_number": 4.59, "oxygen_bond_angstrom": 2.282, "share_of_its_oxygens_on_Si": 0.08, "share_of_its_oxygens_on_Hf": 0.67}, "Ga": {"effective_coordination_number": 3.98, "oxygen_bond_angstrom": 1.871, "share_of_its_oxygens_on_Si": 0.07, "share_of_its_oxygens_on_Hf": 0.64}}, "Si_O_Si_bridges": 46, "oxygens_on_one_Si": 4, "O_O_bonds": 0}, "HSE06_on_that_structure": {"vacuum_step_hafnia_less_silica_eV": -1.805, "slab_gap_eV": 4.796}, "structure_from_the_learned_potentials": {"cell_angstrom": [10.5, 10.5, 29.0], "elements": "O O O O Si O O Si O O O Si O O Si O O Si O O O O O O O O O O Si O Si O Si O O Si O Si O O O O Si O Si O O Si O O Si Si Si O O Si O O O O O Si Si O Si Si O Si Si Si O O O O O O O O O O O Hf Hf O Hf Hf O O O O O O O O O O O O O Hf O Hf O Hf O O O Hf O O O O Hf O O O O O Hf O Hf O Hf Hf Hf Hf Hf Hf Hf Hf O O O Hf Hf O O Hf O O O Hf O Hf O O O O Ga O Ca O Ca Ga O Ca O Ca Ga O O Ga", "tags": "101111010100111100110011010010011000100010010101010101110000000101001001112111112221212111222121222222121211122211112212112111112122122222221112111111111111111111", "positions_angstrom": [[1.126, 1.85, 10.196], [8.316, 8.392, 5.65], [2.487, 1.756, 12.462], [0.579, 0.059, 12.082], [0.989, 1.61, 11.802], [8.591, 4.496, 12.677], [6.318, 6.711, 5.472], [3.921, 2.092, 11.754], [1.421, 1.264, 5.726], [4.036, 1.334, 10.319], [6.534, 1.057, 6.15], [5.37, 5.598, 6.163], [4.652, 9.166, 10.496], [4.429, 5.02, 9.659], [8.949, 7.649, 11.031], [0.333, 5.497, 12.363], [9.181, 1.003, 5.792], [1.27, 0.757, 9.022], [6.414, 0.516, 10.668], [0.078, 2.759, 12.43], [0.269, 9.429, 5.926], [5.67, 9.144, 5.958], [8.332, 7.668, 12.513], [3.211, 7.354, 9.399], [2.613, 5.385, 7.766], [6.259, 4.848, 11.669], [7.86, 4.992, 8.328], [8.038, 2.604, 7.508], [4.735, 5.075, 11.237], [3.978, 0.631, 5.926], [2.709, 4.539, 6.382], [8.973, 6.301, 10.141], [3.671, 7.921, 10.86], [3.137, 3.019, 6.68], [5.168, 0.045, 8.224], [8.206, 8.943, 8.55], [1.35, 9.806, 9.723], [0.126, 0.5, 6.309], [1.202, 4.577, 5.79], [2.591, 0.856, 8.096], [4.979, 1.336, 12.756], [9.595, 8.329, 7.972], [6.825, 8.054, 6.233], [4.256, 6.607, 11.669], [2.78, 1.459, 6.595], [3.979, 3.718, 11.811], [8.992, 4.563, 5.988], [7.096, 3.947, 12.767], [10.44, 6.802, 5.998], [7.231, 2.413, 12.269], [10.389, 5.257, 6.471], [1.08, 9.251, 11.22], [3.793, 6.082, 8.607], [10.494, 8.111, 11.198], [9.684, 3.901, 10.322], [6.544, 0.963, 12.246], [3.939, 5.173, 5.494], [8.042, 10.459, 7.985], [7.034, 8.044, 7.862], [0.086, 0.824, 7.921], [4.993, 6.322, 7.564], [9.786, 8.22, 6.356], [7.77, 4.099, 6.978], [8.19, 8.811, 10.141], [9.235, 4.966, 9.197], [5.064, 0.111, 9.854], [6.305, 4.276, 6.32], [5.329, 0.082, 6.601], [9.97, 4.209, 11.924], [7.97, 1.132, 6.873], [10.423, 5.112, 8.105], [2.471, 8.573, 11.751], [3.095, 3.302, 16.129], [9.9, 3.48, 19.936], [5.733, 7.001, 23.474], [9.743, 6.968, 19.86], [4.551, 3.488, 19.899], [8.747, 10.421, 15.846], [4.728, 10.446, 19.874], [1.586, 3.8, 18.688], [8.496, 1.75, 21.712], [1.776, 8.746, 23.1], [4.362, 10.498, 22.001], [0.874, 5.477, 15.11], [9.609, 3.5, 22.001], [5.843, 5.229, 19.279], [5.774, 5.244, 21.518], [9.963, 1.433, 17.703], [7.429, 8.658, 17.883], [7.103, 6.872, 19.666], [8.175, 6.996, 23.527], [2.923, 10.497, 23.525], [3.246, 5.248, 21.713], [3.533, 10.312, 16.034], [0.482, 6.999, 23.472], [1.779, 6.794, 19.221], [5.733, 3.497, 23.476], [0.525, 8.746, 21.516], [2.923, 3.497, 23.528], [1.775, 5.247, 23.1], [8.174, 10.497, 23.525], [7.028, 8.746, 23.102], [2.837, 7.404, 16.534], [1.776, 1.745, 23.101], [0.954, 0.674, 15.194], [0.524, 5.248, 21.514], [10.076, 10.434, 19.776], [0.67, 8.556, 19.422], [4.576, 7.08, 19.832], [3.246, 1.749, 21.712], [8.498, 8.747, 21.712], [8.495, 5.248, 21.71], [8.422, 6.925, 18.155], [9.333, 3.094, 15.508], [4.198, 5.244, 17.973], [4.889, 1.77, 17.851], [8.174, 3.499, 23.528], [5.774, 1.739, 21.519], [6.759, 5.879, 15.31], [0.523, 1.738, 21.516], [3.426, 3.284, 18.023], [7.268, 0.309, 19.134], [7.026, 1.746, 23.103], [6.014, 8.738, 19.407], [3.662, 0.011, 17.992], [0.427, 5.213, 19.38], [0.523, 1.89, 19.31], [8.37, 8.981, 14.146], [4.36, 3.498, 22.005], [6.08, 1.915, 19.462], [2.923, 6.997, 23.526], [5.774, 8.745, 21.518], [2.03, 9.416, 18.378], [9.612, 10.498, 21.999], [7.026, 5.247, 23.103], [3.246, 8.747, 21.711], [0.483, 3.499, 23.47], [4.361, 6.999, 22.002], [5.733, 10.498, 23.474], [0.482, 10.498, 23.472], [4.95, 6.383, 14.884], [8.774, 10.237, 17.893], [7.015, 3.607, 19.2], [9.612, 6.998, 21.999], [8.812, 5.945, 15.053], [10.283, 8.24, 14.332], [6.531, 4.182, 14.238], [9.814, 5.42, 17.703], [10.3, 6.432, 13.908], [9.964, 8.528, 17.774], [1.27, 9.024, 15.97], [6.908, 5.773, 17.345], [2.9, 1.547, 14.82], [3.408, 7.044, 18.238], [7.052, 7.978, 15.124], [3.056, 5.446, 15.447], [2.394, 1.501, 18.686], [4.782, 8.456, 15.596], [9.937, 4.702, 15.941], [7.276, 10.39, 13.167], [4.741, 8.707, 17.895], [9.968, 1.463, 15.734]]}, "structure_after_r2SCAN": {"cell_angstrom": [10.5, 10.5, 29.0], "elements": "O O O O Si O O Si O O O Si O O Si O O Si O O O O O O O O O O Si O Si O Si O O Si O Si O O O O Si O Si O O Si O O Si Si Si O O Si O O O O O Si Si O Si Si O Si Si Si O O O O O O O O O O O Hf Hf O Hf Hf O O O O O O O O O O O O O Hf O Hf O Hf O O O Hf O O O O Hf O O O O O Hf O Hf O Hf Hf Hf Hf Hf Hf Hf Hf O O O Hf Hf O O Hf O O O Hf O Hf O O O O Ga O Ca O Ca Ga O Ca O Ca Ga O O Ga", "tags": "101111010100111100110011010010011000100010010101010101110000000101001001112111112221212111222121222222121211122211112212112111112122122222221112111111111111111111", "positions_angstrom": [[1.143, 1.85, 10.191], [8.316, 8.392, 5.65], [2.522, 1.732, 12.444], [0.614, 0.047, 12.078], [1.019, 1.595, 11.791], [8.609, 4.434, 12.661], [6.318, 6.711, 5.472], [3.96, 2.085, 11.75], [1.421, 1.264, 5.726], [4.064, 1.347, 10.305], [6.534, 1.057, 6.15], [5.37, 5.598, 6.163], [4.634, 9.171, 10.5], [4.413, 5.01, 9.657], [8.936, 7.63, 11.012], [0.326, 5.468, 12.319], [9.181, 1.003, 5.792], [1.27, 0.757, 9.022], [6.438, 0.457, 10.624], [0.109, 2.739, 12.418], [0.269, 9.429, 5.926], [5.67, 9.144, 5.958], [8.254, 7.561, 12.456], [3.213, 7.354, 9.393], [2.613, 5.385, 7.766], [6.296, 4.769, 11.599], [7.86, 4.992, 8.328], [8.038, 2.604, 7.508], [4.762, 5.059, 11.225], [3.978, 0.631, 5.926], [2.709, 4.539, 6.382], [8.995, 6.296, 10.122], [3.682, 7.907, 10.849], [3.137, 3.019, 6.68], [5.168, 0.045, 8.224], [8.206, 8.943, 8.55], [1.345, 9.799, 9.716], [0.126, 0.5, 6.309], [1.202, 4.577, 5.79], [2.591, 0.856, 8.096], [5.025, 1.3, 12.721], [9.595, 8.329, 7.972], [6.825, 8.054, 6.233], [4.313, 6.606, 11.652], [2.78, 1.459, 6.595], [3.997, 3.711, 11.82], [8.992, 4.563, 5.988], [7.129, 3.835, 12.676], [10.44, 6.802, 5.998], [7.312, 2.317, 12.16], [10.389, 5.257, 6.471], [1.077, 9.233, 11.208], [3.793, 6.082, 8.607], [10.465, 8.122, 11.224], [9.668, 3.869, 10.296], [6.578, 0.886, 12.2], [3.939, 5.173, 5.494], [8.042, 10.459, 7.985], [7.034, 8.044, 7.862], [0.086, 0.824, 7.921], [4.993, 6.322, 7.564], [9.786, 8.22, 6.356], [7.77, 4.099, 6.978], [8.191, 8.805, 10.137], [9.235, 4.966, 9.197], [5.064, 0.103, 9.844], [6.305, 4.276, 6.32], [5.329, 0.082, 6.601], [9.986, 4.167, 11.886], [7.97, 1.132, 6.873], [10.423, 5.112, 8.105], [2.462, 8.532, 11.732], [3.045, 2.964, 16.01], [9.848, 3.104, 19.826], [5.683, 6.619, 23.356], [9.68, 6.594, 19.745], [4.486, 3.114, 19.776], [8.644, 10.137, 15.796], [4.662, 10.068, 19.76], [1.509, 3.427, 18.542], [8.446, 1.367, 21.593], [1.726, 8.364, 22.982], [4.312, 10.115, 21.882], [0.75, 5.163, 15.03], [9.559, 3.117, 21.882], [5.785, 4.868, 19.153], [5.724, 4.862, 21.4], [9.917, 1.086, 17.607], [7.386, 8.309, 17.796], [7.041, 6.505, 19.561], [8.125, 6.613, 23.408], [2.873, 10.115, 23.406], [3.197, 4.866, 21.594], [3.419, 9.958, 15.942], [0.432, 6.617, 23.354], [1.71, 6.415, 19.101], [5.683, 3.115, 23.357], [0.475, 8.363, 21.397], [2.873, 3.115, 23.41], [1.725, 4.865, 22.982], [8.124, 10.114, 23.406], [6.978, 8.364, 22.983], [2.734, 7.049, 16.436], [1.726, 1.363, 22.982], [0.878, 0.399, 15.13], [0.474, 4.866, 21.396], [10.006, 10.059, 19.664], [0.608, 8.171, 19.31], [4.506, 6.716, 19.707], [3.196, 1.366, 21.593], [8.448, 8.364, 21.593], [8.445, 4.866, 21.592], [8.363, 6.57, 18.046], [9.199, 2.775, 15.416], [4.115, 4.879, 17.866], [4.824, 1.399, 17.727], [8.124, 3.116, 23.409], [5.724, 1.357, 21.4], [6.644, 5.648, 15.234], [0.473, 1.356, 21.398], [3.358, 2.919, 17.903], [7.2, -0.049, 19.05], [6.976, 1.363, 22.984], [5.954, 8.372, 19.288], [3.605, -0.347, 17.897], [0.356, 4.829, 19.262], [0.478, 1.53, 19.205], [8.253, 8.792, 14.114], [4.311, 3.116, 21.886], [6.007, 1.561, 19.336], [2.873, 6.614, 23.407], [5.724, 8.363, 21.399], [1.974, 9.063, 18.31], [9.562, 10.116, 21.881], [6.976, 4.865, 22.984], [3.196, 8.365, 21.592], [0.433, 3.117, 23.352], [4.311, 6.617, 21.883], [5.684, 10.116, 23.355], [0.432, 10.115, 23.354], [4.823, 6.067, 14.781], [8.717, 9.893, 17.835], [6.945, 3.244, 19.062], [9.562, 6.616, 21.88], [8.72, 5.745, 15.096], [10.159, 8.032, 14.338], [6.516, 3.982, 14.133], [9.724, 5.046, 17.616], [10.197, 6.24, 13.916], [9.911, 8.176, 17.665], [1.19, 8.745, 15.925], [6.797, 5.454, 17.253], [2.852, 1.205, 14.739], [3.335, 6.669, 18.121], [6.901, 7.742, 15.0], [2.938, 5.097, 15.313], [2.344, 1.142, 18.578], [4.639, 8.133, 15.469], [9.811, 4.378, 15.844], [7.268, 10.293, 13.13], [4.69, 8.349, 17.768], [9.873, 1.161, 15.656]]}, "run_times": ["melt and quench of 2 cells with the learned potential PET-MAD, 64 runs (162 atoms): 1,924 to 5,153 s each on 4 vCPUs (AMD EPYC, Intel Xeon).", "r²SCAN relaxation, 127 runs (162 atoms): 104 to 951 s each on 16 vCPUs (AMD EPYC, Intel Xeon).", "HSE06 single point, 4 runs (162 atoms): 453 to 1,264 s each on 16 vCPUs (AMD EPYC, Intel Xeon)."]}